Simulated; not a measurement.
{"subject": "A step of wet etching: the Si–Si bond of SiH₂–SiH₂ in the ring SiH₂(SiH₂)₃, attacked in water by peracetic acid, as an oxidant, with 3 further water molecules", "context": "The cluster is a free molecule that stands for one site of amorphous silicon, with no lattice to hold it. The etchant is met in mixtures of HF, H₂O₂ and acetic acid. Clusters and etchants are crossed systematically, so this needn't be a workable etch, and one step's rate isn't a film's etch rate.", "cluster_smiles": "[SiH2]1[SiH2][SiH2:2][SiH2:1]1", "etchant_smiles": "[OH:3][O:4]C(C)=O", "numbered_atoms": "1 is the centre, 2 leaves it, and 3 or an atom like it attacks, and parts from 4. Protons on N, O, S and halogens are free to move, so the names are of the starting forms.", "total_charge": 0, "method": {"search": "A learned potential (OrbMol-v2), with a correction for the solvent that we fitted to DFT, searched at random for the complexes, intermediates and saddles, with protons passing directly or by way of the other molecules. It kept only paths on which the named etchant breaks the named bond, though a water may bind the centre too, and which leave the cluster's other bonds whole. So an attack by another of the molecules, on another bond or on a capping group may be faster. Most of that search ran on a quicker network that we taught to copy the potential, which then refined the lowest. All structures are closed shells, so no path by way of radicals, or of the solid's own electrons and holes, was searched.", "structures_and_vibrations": "B3LYP-D4 in PySCF, in a C-PCM continuum of water with SMD's radii (but at least 2 Å for metals), then converged the lowest candidates, followed each saddle downhill to both its ends by relaxations in short steps, and gave the vibrations, by differences of its forces. Its basis is def2-SVP on H to F, and def2-TZVP on heavier atoms without the main groups' f functions, with diffuse functions on N, chalcogens and halogens. Every structure, vibration and energy here is from DFT or beyond. ", "energies": "Final energies are single points by PySCF, in the def2-TZVPD basis with density fitting, in SMD's continuum of water at 25 °C, with SMD18's radii for Br and I and at least 2 Å for each metal. Elements past Kr have def2's scalar-relativistic core potentials, and there is no other relativity, no spin–orbit coupling and no counterpoise correction. The second continuum is C-PCM, with 1.2 times the van der Waals radii (1.32 Å for H, and at least 2.4 Å for metals) and no surface tensions. The values in a vacuum are on the same structures. There most ions with two or more negative charges don't bind their last electrons, which only the basis holds in. CCSD(T) is a composite estimate of its basis limit in a vacuum, with ωB97M-V's solvation energy added: Hartree–Fock in quadruple zeta, MP2's correlation extrapolated from triple and quadruple zeta (both by PySCF), and Psi4's DLPNO-CCSD(T) less its local MP2 in triple zeta, with its normal cut-offs, but for a tight one on pairs and looser ones on triples. The bases are jun-cc-pV(n+d)Z for H, B to F and Al to Cl, cc-pwCVnZ for the d block, and aug-cc-pwCVnZ less its highest diffuse shell for the heavier p block, with core potentials from Cu on. The d block's outer cores and the heavier p block's d shells are correlated, and other cores are frozen. On 14 small reactions of ours, the local approximation was 0.014 eV (0.6% of their mean size) from canonical CCSD(T) on average, and at most 0.04 eV (3%), and bound every complex a little too weakly.", "charges_and_bond_orders": "Charges, Wiberg's bond orders (both in intrinsic atomic orbitals) and frontier levels are ωB97M-V's in SMD. Atoms are numbered by their lines in that point's own structure, and angles are in degrees.", "free_energies": "A free energy adds to each method's energy the zero-point and thermal terms of a rigid rotor and harmonic oscillator, with Grimme's free-rotor entropy for soft modes, at 1 mol/L. Each state is the lowest arrangement that was found for it, with no symmetry number or entropy of conformers, so values are for one bond. Changes of conformer and of hydrogen bonds, the moves of protons away from an intermediate's centre or within the reactants' and products' complexes, and a metal's uptake of water are all taken to be fast.", "barriers_and_rates": "The barrier is the largest rise in free energy along the path, from the separate reactants, their complex, or any intermediate that is reached before that rise's top. B3LYP-D4, with estimated thermal terms, judges which minima off the path are so reached. But where such a minimum seemed deep enough to raise the barrier, and its way in lay within about 30 kJ/mol of that top, ωB97M-V at 25 °C settles it for all methods. Every method's barrier is along the path that is lowest by ωB97M-V, which needn't be its own lowest. Rates are Eyring's, with no tunnelling or recrossing. The continuum is that of pure water at 25 °C at every temperature, which is a rough stand-in for a hot or concentrated bath, and its own entropy is counted in the energy. Bringing molecules together costs a gas's entropy here, so a barrier from the separate reactants probably grows too fast with temperature, by roughly 15 kJ/mol in 100 K, and these rates give no reliable activation energy."}, "known_errors": "These calculations missed their check against measurements, in every method. On 31 measured rates of molecules in water, ωB97M-V's barriers are 13 kJ/mol (17%) off on average, which is over a hundredfold in rate. It orders 49 of 53 clearly different pairs of molecules' rates rightly, but its differences are about as far off as the measured ones are large. Against 19 etch rates of Si, Ge and their compounds, each taken as one site's barrier, it's 27 kJ/mol (30%) off, and orders only 16 of 21 clear pairs rightly, so it doesn't predict selectivities. Its 22 activation energies are 30 kJ/mol (51%) too low on average. No molecule tested an oxidation, fluoride's attack on Si, or any bond of Si or Ge but Si–O, and nothing tested HfO₂, ZrO₂, a low-k film or any III–V compound but AlN. For Si–Si and Si–H bonds, ωB97M-V's barriers are 4 kJ/mol (5%) off on average against five etch rates of silicon, in baths with no oxidant. In our oxidations by peroxides, ωB97M-V is on average 14 kJ/mol (about 12% of the barrier) above CCSD(T) at 100 highest saddles whose O–O is over 1.7 Å, by up to 49, but on average level with it at 292 shorter ones. So a barrier with a long O–O is probably too high, and its choice between two mechanisms with unlike O–O lengths is unreliable. The products' complex is the lowest oxidised form that was found, which may lie further steps beyond the last saddle. In our own tests, three new searches in place of the one, with an earlier and less thorough way of following them up, moved 102 barriers by 4 kJ/mol (6%) on average, 13 of them by over 10, and by at most 26. Converging and vibrating the structures again in a triple-zeta basis on every atom moved 21 smaller cases' barriers by 1.2 kJ/mol (1.4%) on average, and by at most 4. The forces leave out the grid's response. Adding it, on a finer grid, moved 34 structures' free energies by 0.3 kJ/mol on average (0.4% of a typical barrier), and by at most 3.", "separate_reactants": {"about": "The zero of every level is the cluster alone at 1 mol/L, and the etchant together with its waters at 1 mol/L, each in the continuum.", "cluster": {"centre": "Si4", "centre's_charge": 0.22, "centre's_neighbours": [{"atoms": "Si4–Si3", "group": "SiH₂(Si), which leaves", "length_ang": 2.366, "bond_order": 1.0, "charge": 0.22}, {"atoms": "Si4–Si1", "group": "SiH₂(Si)", "length_ang": 2.366, "bond_order": 1.0, "charge": 0.22, "angle_from_the_leaving_atom": 88}, {"atoms": "Si4–H11", "group": "H", "length_ang": 1.489, "bond_order": 0.96, "charge": -0.11, "angle_from_the_leaving_atom": 110}, {"atoms": "Si4–H12", "group": "H", "length_ang": 1.487, "bond_order": 0.96, "charge": -0.1, "angle_from_the_leaving_atom": 119}], "highest_filled_eV": -9.151, "lowest_empty_eV": 0.766}, "etchant_with_its_waters": {"molecules": "C₂H₄O₃ + 3 H₂O", "highest_filled_eV": -11.032}}, "mechanism": "oxidation in several steps", "lowest_path_found": [{"point": "the reactants' complex", "molecules": "C₂H₄O₃ + Si₄H₈ + 3 H₂O", "free_energy_at_25_C_kJ_per_mol": {"ωB97M-V": 25.4, "PBE0-D3(BJ)": 28.6, "r²SCAN-D4": 28.7, "LC-ωPBE-D3(BJ)": 25.0, "ωB97M-V in C-PCM": 29.9}, "energy_without_thermal_terms_by_ωB97M-V_kJ_per_mol": -29.2, "centre": "Si4", "centre's_charge": 0.22, "centre's_neighbours": [{"atoms": "Si4–Si3", "group": "SiH₂(Si), which leaves", "length_ang": 2.37, "bond_order": 0.99, "charge": 0.21}, {"atoms": "Si4–Si1", "group": "SiH₂(Si)", "length_ang": 2.371, "bond_order": 0.99, "charge": 0.22, "angle_from_the_leaving_atom": 90}, {"atoms": "Si4–H19", "group": "H", "length_ang": 1.484, "bond_order": 0.96, "charge": -0.11, "angle_from_the_leaving_atom": 118}, {"atoms": "Si4–H20", "group": "H", "length_ang": 1.492, "bond_order": 0.95, "charge": -0.12, "angle_from_the_leaving_atom": 112}]}, {"point": "saddle 1", "what": "Between the two ends of its descents, Si3–O5 forms, H28 moves from O5 to O11 and H30 moves from O11 to O12.", "unstable_mode_per_cm": "482i", "that_mode_mostly_changes": ["O11–H30", "O12–H30"], "free_energy_at_25_C_kJ_per_mol": {"ωB97M-V": 76.5, "PBE0-D3(BJ)": 69.6, "r²SCAN-D4": 58.9, "LC-ωPBE-D3(BJ)": 81.9, "ωB97M-V in C-PCM": 85.2}, "energy_without_thermal_terms_by_ωB97M-V_kJ_per_mol": 32.6, "note": "By ωB97M-V, with the thermal terms, it lies under a neighbouring minimum, and so is no barrier from that side.", "centre": "Si4", "centre's_charge": 0.15, "centre's_neighbours": [{"atoms": "Si4–Si3", "group": "SiH₂(O)(Si), which leaves", "length_ang": 2.389, "bond_order": 0.91, "charge": 0.47}, {"atoms": "Si4–Si1", "group": "SiH₂(Si)", "length_ang": 2.35, "bond_order": 0.99, "charge": 0.18, "angle_from_the_leaving_atom": 91}, {"atoms": "Si4–H19", "group": "H", "length_ang": 1.494, "bond_order": 0.96, "charge": -0.12, "angle_from_the_leaving_atom": 107}, {"atoms": "Si4–H20", "group": "H", "length_ang": 1.491, "bond_order": 0.94, "charge": -0.12, "angle_from_the_leaving_atom": 122}], "other_changing_bonds": [{"atoms": "Si3–O5", "length_ang": 1.972, "bond_order": 0.32}, {"atoms": "O5–H28", "length_ang": 1.56, "bond_order": 0.17}, {"atoms": "O11–H28", "length_ang": 1.022, "bond_order": 0.67}, {"atoms": "O11–H30", "length_ang": 1.231, "bond_order": 0.4}, {"atoms": "O12–H30", "length_ang": 1.186, "bond_order": 0.44}]}, {"point": "intermediate 1", "what": "an intermediate with the bond whole", "molecules": "Si₄C₂H₁₁O₃⁻ + H₃O⁺ + 2 H₂O", "free_energy_at_25_C_kJ_per_mol": {"ωB97M-V": 81.0, "PBE0-D3(BJ)": 74.8, "r²SCAN-D4": 65.1, "LC-ωPBE-D3(BJ)": 87.7, "ωB97M-V in C-PCM": 92.6}, "energy_without_thermal_terms_by_ωB97M-V_kJ_per_mol": 28.0, "centre": "Si4", "centre's_charge": 0.14, "centre's_neighbours": [{"atoms": "Si4–Si3", "group": "SiH₂(O)(Si), which leaves", "length_ang": 2.392, "bond_order": 0.9, "charge": 0.48}, {"atoms": "Si4–Si1", "group": "SiH₂(Si)", "length_ang": 2.349, "bond_order": 0.99, "charge": 0.18, "angle_from_the_leaving_atom": 92}, {"atoms": "Si4–H19", "group": "H", "length_ang": 1.491, "bond_order": 0.94, "charge": -0.12, "angle_from_the_leaving_atom": 121}, {"atoms": "Si4–H20", "group": "H", "length_ang": 1.497, "bond_order": 0.95, "charge": -0.13, "angle_from_the_leaving_atom": 107}]}, {"point": "saddle 2", "what": "Between the two ends of its descents, Si4–O5 forms, Si4–Si3 breaks, O5–O6 breaks, H26 moves from O10 to O9 and H29 moves from O12 to O10.", "unstable_mode_per_cm": "399i", "that_mode_mostly_changes": ["O5–O6", "Si4–O5", "Si3–O5"], "free_energy_at_25_C_kJ_per_mol": {"ωB97M-V": 93.6, "PBE0-D3(BJ)": 80.6, "r²SCAN-D4": 55.2, "LC-ωPBE-D3(BJ)": 110.7, "ωB97M-V in C-PCM": 105.1}, "energy_without_thermal_terms_by_ωB97M-V_kJ_per_mol": 44.5, "centre": "Si4", "centre's_charge": 0.14, "centre's_neighbours": [{"atoms": "Si4–Si3", "group": "SiH₂(O)(Si), which leaves", "length_ang": 2.457, "bond_order": 0.77, "charge": 0.54}, {"atoms": "Si4–Si1", "group": "SiH₂(Si)", "length_ang": 2.351, "bond_order": 0.98, "charge": 0.18, "angle_from_the_leaving_atom": 91}, {"atoms": "Si4–O5", "group": "O(O)(Si)", "length_ang": 2.713, "bond_order": 0.12, "charge": -0.54, "hydrogen_bonds_accepted": 1, "angle_from_the_leaving_atom": 41}, {"atoms": "Si4–H19", "group": "H", "length_ang": 1.49, "bond_order": 0.94, "charge": -0.12, "angle_from_the_leaving_atom": 124}, {"atoms": "Si4–H20", "group": "H", "length_ang": 1.497, "bond_order": 0.95, "charge": -0.13, "angle_from_the_leaving_atom": 106}], "other_changing_bonds": [{"atoms": "Si3–O5", "length_ang": 1.831, "bond_order": 0.43}, {"atoms": "O5–O6", "length_ang": 1.576, "bond_order": 0.81}, {"atoms": "O10–H29", "length_ang": 1.439, "bond_order": 0.24}, {"atoms": "O12–H29", "length_ang": 1.061, "bond_order": 0.59}], "other_imaginary_modes_counted_as_real_per_cm": ["11i"]}, {"point": "the products' complex", "molecules": "Si₄H₁₀O₂ + C₂H₄O₂ + 2 H₂O", "free_energy_at_25_C_kJ_per_mol": {"ωB97M-V": -504.8, "PBE0-D3(BJ)": -483.8, "r²SCAN-D4": -491.5, "LC-ωPBE-D3(BJ)": -502.6, "ωB97M-V in C-PCM": -503.0}, "energy_without_thermal_terms_by_ωB97M-V_kJ_per_mol": -565.8, "centre": "Si4", "centre's_charge": 0.86, "centre's_neighbours": [{"atoms": "Si4–Si3", "group": "SiH₂(O)(Si), which leaves", "length_ang": 4.393, "bond_order": 0, "charge": 0.88}, {"atoms": "Si4–Si1", "group": "SiH₂(Si)", "length_ang": 2.348, "bond_order": 0.98, "charge": 0.17}, {"atoms": "Si4–O5", "group": "OH", "length_ang": 1.667, "bond_order": 0.74, "charge": -0.89, "hydrogen_bonds_accepted": 1}, {"atoms": "Si4–H19", "group": "H", "length_ang": 1.486, "bond_order": 0.92, "charge": -0.16}, {"atoms": "Si4–H20", "group": "H", "length_ang": 1.489, "bond_order": 0.9, "charge": -0.17}]}], "barrier": {"at_25_C_kJ_per_mol": {"ωB97M-V": 93.6, "PBE0-D3(BJ)": 80.6, "r²SCAN-D4": 65.1, "LC-ωPBE-D3(BJ)": 110.7, "ωB97M-V in C-PCM": 105.1}, "range_over_the_methods_kJ_per_mol": 45.6, "that_range_as_percent_of_ωB97M-V's_barrier": 49, "by_ωB97M-V_it_runs": "from the separate reactants to saddle 2", "its_parts_by_ωB97M-V_kJ_per_mol": {"energy_in_a_vacuum": 83.2, "the_continuum": -38.7, "zero_point_energy": -2.2, "thermal_enthalpy": 0.1, "minus_T_times_entropy": 51.1}, "the_same_rise_by_the_structures'_B3LYP-D4_kJ_per_mol": 89.3}, "rates": [{"celsius": 25, "barrier_by_ωB97M-V_kJ_per_mol": 93.6, "log10_of_the_rate_per_second_with_1_mol_per_L_of_etchant": {"ωB97M-V": -3.6, "PBE0-D3(BJ)": -1.3, "r²SCAN-D4": 1.4, "LC-ωPBE-D3(BJ)": -6.6, "ωB97M-V in C-PCM": -5.6}, "log10_of_the_dilute_rate_constant_from_the_separate_reactants_by_ωB97M-V_L_per_mol_s": -3.6}, {"celsius": 80, "barrier_by_ωB97M-V_kJ_per_mol": 103.6, "log10_of_the_rate_per_second_with_1_mol_per_L_of_etchant": {"ωB97M-V": -2.5, "PBE0-D3(BJ)": -0.5, "r²SCAN-D4": 1.7, "LC-ωPBE-D3(BJ)": -5.0, "ωB97M-V in C-PCM": -4.2}}], "another_path": {"mechanism": "oxidation in one step", "points": ["the reactants' complex", {"point": "saddle 3", "what": "Between the two ends of its descents, Si3–O5 forms, Si4–O5 forms, Si4–Si3 breaks, O5–O6 breaks, H26 moves from O10 to O12, H28 moves from O5 to O10 and H29 moves from O12 to O9.", "unstable_mode_per_cm": "405i", "that_mode_mostly_changes": ["O5–O6", "Si3–O5", "Si4–O5"], "free_energy_at_25_C_kJ_per_mol": {"ωB97M-V": 93.6, "PBE0-D3(BJ)": 81.3, "r²SCAN-D4": 56.9, "LC-ωPBE-D3(BJ)": 110.3, "ωB97M-V in C-PCM": 106.9}, "energy_without_thermal_terms_by_ωB97M-V_kJ_per_mol": 43.8, "centre": "Si4", "centre's_charge": 0.52, "centre's_neighbours": [{"atoms": "Si4–Si3", "group": "SiH₂(Si), which leaves", "length_ang": 2.443, "bond_order": 0.79, "charge": 0.15}, {"atoms": "Si4–Si1", "group": "SiH₂(Si)", "length_ang": 2.478, "bond_order": 0.8, "charge": 0.08, "angle_from_the_leaving_atom": 81}, {"atoms": "Si4–O5", "group": "O(O)", "length_ang": 1.867, "bond_order": 0.4, "charge": -0.53, "hydrogen_bonds_accepted": 1, "angle_from_the_leaving_atom": 77}, {"atoms": "Si4–H19", "group": "H", "length_ang": 1.494, "bond_order": 0.91, "charge": -0.17, "angle_from_the_leaving_atom": 119}, {"atoms": "Si4–H20", "group": "H", "length_ang": 1.492, "bond_order": 0.9, "charge": -0.17, "angle_from_the_leaving_atom": 128}], "other_changing_bonds": [{"atoms": "Si3–O5", "length_ang": 2.71, "bond_order": 0.12}, {"atoms": "O5–O6", "length_ang": 1.578, "bond_order": 0.81}, {"atoms": "O5–H28", "length_ang": 1.552, "bond_order": 0.17}, {"atoms": "O10–H26", "length_ang": 1.026, "bond_order": 0.65}, {"atoms": "O10–H28", "length_ang": 1.028, "bond_order": 0.66}, {"atoms": "O12–H26", "length_ang": 1.548, "bond_order": 0.18}]}, "the products' complex"], "barrier_at_25_C_kJ_per_mol": {"ωB97M-V": 93.6, "PBE0-D3(BJ)": 81.3, "r²SCAN-D4": 56.9, "LC-ωPBE-D3(BJ)": 110.3, "ωB97M-V in C-PCM": 106.9}}, "net_reaction": {"about": "That bond's reaction with the neutral reagent, between separate molecules in the continuum with no explicit water, each at 1 mol/L but for water, which is pure. The path's own products may differ from these, as by taking up water. Against eight measured equilibria, ωB97M-V's net reactions are 28 kJ/mol (109%) too favourable for the four in which HF replaces a borate's OH, and 6 (47%) off on average for the rest.", "smiles": "CC(=O)OO + [SiH2]1[SiH2][SiH2][SiH2]1 >> CC(=O)O + O1[SiH2][SiH2][SiH2][SiH2]1", "free_energy_at_25_C_kJ_per_mol": {"ωB97M-V": -522.0, "PBE0-D3(BJ)": -494.6, "r²SCAN-D4": -501.0, "LC-ωPBE-D3(BJ)": -516.8, "CCSD(T)": -527.7, "ωB97M-V in C-PCM": -521.6}, "energy_without_thermal_terms_by_ωB97M-V_kJ_per_mol": -531.0}, "other_saddles_or_held_points": {"about": "These are the structures' own B3LYP-D4 energies, with no thermal terms, above the reactants' complex. None is on the paths above.", "list": [{"between": ["the reactants' complex", "an adduct"], "is_a_saddle": true, "energy_kJ_per_mol": 59.8, "changing_bonds_ang": ["Si–O 1.97", "O–H 1.56", "O–H 1.23", "O–H 1.02", "O–H 1.19"]}, {"between": ["the products' complex", "an adduct"], "is_a_saddle": true, "energy_kJ_per_mol": 62.9, "changing_bonds_ang": ["Si–Si 2.45", "Si–O 2.71", "Si–O 1.83", "O–O 1.57", "O–H 1.06", "O–H 1.45"]}]}, "starts_in_the_search": 7121, "series": ["SiH₂ in a ring of SiH₂, in which what changes is the ring's size", "SiH₂–SiH₂ in the ring SiH₂(SiH₂)₃ with each etchant"], "structures_ang": {"the separate cluster": ["Si 0.739 1.471 -0.174", "Si 0.444 -0.444 -1.532", "Si -1.126 -1.212 0.062", "Si -0.057 0.184 1.644", "H -0.252 2.521 -0.538", "H 2.087 2.092 -0.084", "H 0.014 -0.269 -2.944", "H 1.668 -1.291 -1.502", "H -1.225 -2.670 0.334", "H -2.483 -0.688 -0.255", "H 1.068 -0.540 2.298", "H -0.877 0.846 2.693"], "the reactants' complex": ["Si -0.560 3.456 1.124", "Si -1.013 2.851 -1.123", "Si -1.726 0.705 -0.407", "Si -1.415 1.366 1.847", "O 1.865 -1.478 1.029", "O 0.604 -1.896 1.555", "C -0.064 -2.737 0.739", "C -1.375 -3.129 1.349", "O 0.352 -3.104 -0.342", "O 2.293 -2.124 -2.110", "O 1.396 0.968 0.244", "O 2.049 0.581 -2.336", "H -1.337 4.635 1.604", "H 0.872 3.704 1.441", "H -2.121 3.653 -1.716", "H 0.132 2.898 -2.070", "H -0.914 -0.442 -0.883", "H -3.150 0.418 -0.745", "H -0.523 0.537 2.696", "H -2.712 1.515 2.570", "H 2.108 -0.408 -2.328", "H -2.175 -2.677 0.741", "H -1.477 -4.223 1.291", "H -1.465 -2.789 2.387", "H 2.068 -2.632 -2.904", "H 1.663 -2.436 -1.423", "H 2.013 1.601 0.640", "H 1.672 -0.517 0.759", "H 1.294 0.789 -2.908", "H 1.646 0.916 -0.719"], "saddle 1": ["Si -0.906 3.691 2.016", "Si -2.883 2.506 1.519", "Si -1.477 0.549 0.870", "Si 0.103 2.284 0.427", "O -0.066 -0.701 0.292", "O -0.510 -2.085 0.297", "C -0.595 -2.622 -0.924", "C -1.109 -4.030 -0.867", "O -0.294 -2.035 -1.951", "O 1.308 0.127 -2.541", "O 2.408 -0.865 0.996", "O 3.394 0.017 -1.024", "H -0.388 3.387 3.382", "H -0.784 5.161 1.801", "H -3.883 2.479 2.636", "H -3.562 3.260 0.413", "H -2.389 -0.136 -0.091", "H -1.478 -0.037 2.242", "H -0.226 2.838 -0.921", "H 1.571 2.025 0.437", "H 3.702 0.924 -0.858", "H -2.081 -4.059 -1.383", "H -0.412 -4.680 -1.416", "H -1.229 -4.385 0.163", "H 0.703 -0.595 -2.247", "H 1.492 -0.060 -3.475", "H 2.630 -1.804 1.104", "H 1.409 -0.817 0.788", "H 2.602 0.087 -1.667", "H 2.952 -0.423 -0.015"], "intermediate 1": ["Si -1.522 3.736 1.431", "Si -3.177 2.382 0.438", "Si -1.588 0.446 0.526", "Si 0.009 2.226 0.484", "O -0.055 -0.746 0.566", "O -0.437 -2.150 0.579", "C -0.231 -2.775 -0.583", "C -0.662 -4.211 -0.513", "O 0.249 -2.248 -1.574", "O 1.456 0.061 -2.336", "O 2.493 -0.771 1.281", "O 3.408 0.282 -0.775", "H -1.499 3.619 2.918", "H -1.354 5.177 1.087", "H -4.502 2.422 1.142", "H -3.448 2.979 -0.913", "H -2.134 -0.359 -0.605", "H -2.055 -0.007 1.869", "H 1.379 2.054 1.047", "H 0.191 2.608 -0.953", "H 3.073 -0.166 0.135", "H -1.452 -4.370 -1.264", "H 0.196 -4.845 -0.784", "H -1.034 -4.484 0.481", "H 0.878 0.838 -2.278", "H 0.928 -0.700 -1.984", "H 2.628 -0.220 2.068", "H 1.509 -0.743 1.092", "H 2.606 0.211 -1.455", "H 4.147 -0.246 -1.126"], "saddle 2": ["Si -1.450 3.747 1.357", "Si -3.204 2.405 0.556", "Si -1.735 0.410 0.640", "Si -0.027 2.156 0.371", "O -0.189 -0.551 0.443", "O -0.370 -2.116 0.489", "C -0.220 -2.689 -0.690", "C -0.476 -4.173 -0.630", "O 0.081 -2.104 -1.725", "O 1.586 0.048 -2.344", "O 2.304 -0.689 1.436", "O 3.437 0.062 -0.665", "H -1.324 3.696 2.843", "H -1.290 5.165 0.929", "H -4.490 2.490 1.322", "H -3.531 2.899 -0.821", "H -2.479 -0.489 -0.299", "H -2.033 0.062 2.062", "H 1.383 2.036 0.837", "H 0.044 2.459 -1.094", "H 3.008 -0.257 0.248", "H -1.399 -4.377 -1.196", "H 0.354 -4.694 -1.129", "H -0.592 -4.534 0.399", "H 1.083 0.878 -2.306", "H 0.956 -0.663 -2.059", "H 2.457 -0.070 2.167", "H 1.347 -0.579 1.184", "H 2.665 0.067 -1.392", "H 4.106 -0.593 -0.934"], "the products' complex": ["Si -1.892 -2.165 -0.400", "Si -1.174 -0.716 -2.104", "Si -2.145 1.414 -1.860", "Si -1.759 -1.127 1.702", "O -0.227 -0.494 1.873", "O 2.410 0.522 -0.290", "C 2.538 -0.700 -0.228", "C 3.552 -1.459 -1.031", "O 1.783 -1.467 0.533", "O 0.204 1.827 3.055", "O -1.836 2.087 -0.380", "O 0.690 2.481 0.461", "H -1.096 -3.424 -0.404", "H -3.319 -2.528 -0.634", "H 0.309 -0.611 -2.078", "H -1.561 -1.275 -3.432", "H -1.678 2.306 -2.961", "H -3.623 1.303 -1.956", "H -2.762 -0.036 1.811", "H -2.029 -2.099 2.798", "H 1.113 3.289 0.132", "H 4.284 -0.774 -1.474", "H 4.052 -2.212 -0.406", "H 3.021 -1.995 -1.836", "H -0.606 2.246 3.386", "H 0.384 2.256 2.184", "H -0.893 2.229 -0.103", "H -0.096 0.351 2.398", "H 1.293 1.737 0.211", "H 1.062 -0.966 1.034"], "saddle 3": ["Si -0.576 -1.288 3.805", "Si -2.597 -0.559 2.846", "Si -1.245 0.860 1.555", "Si 0.595 -0.742 1.690", "O 0.896 0.126 0.066", "O 2.238 -0.239 -0.683", "C 2.679 0.747 -1.444", "C 3.996 0.404 -2.093", "O 2.099 1.813 -1.614", "O -0.602 -0.542 -1.917", "O -3.020 -1.144 -1.235", "O -0.287 1.711 -3.092", "H -0.592 -2.680 4.357", "H -0.295 -0.393 4.973", "H -3.686 0.055 3.657", "H -3.205 -1.601 1.966", "H -1.755 1.477 0.299", "H -0.804 1.982 2.439", "H 0.424 -2.102 1.095", "H 1.989 -0.498 2.161", "H -0.940 2.381 -2.834", "H 3.877 0.499 -3.183", "H 4.742 1.144 -1.765", "H 4.338 -0.607 -1.839", "H -3.546 -0.345 -1.068", "H -0.593 0.337 -2.446", "H -3.045 -1.634 -0.396", "H -0.054 -0.330 -1.073", "H 0.527 1.931 -2.587", "H -1.560 -0.762 -1.640"]}, "run_times": ["search by a learned potential (OrbMol-v2) plus a model of solvation (30 atoms): 847 s on 32 vCPUs (Intel Xeon).", "convergence of saddles, with the descents to their ends, by B3LYP-D4 in C-PCM water, in PySCF, 5 runs (30 atoms): 650 to 976 s each on 16 vCPUs (AMD EPYC).", "relaxation of the lowest candidates by B3LYP-D4 in C-PCM water, in PySCF, 3 runs (30 atoms): 526 to 616 s each on 16 vCPUs (AMD EPYC).", "vibrations by B3LYP-D4 in C-PCM water, in PySCF, 6 runs (30 atoms): 639 to 1,106 s each on 32 vCPUs (AMD EPYC, Intel Xeon).", "def2-TZVPD single points in PySCF, in four functionals in SMD water, and in ωB97M-V also in C-PCM and a vacuum, 8 runs (30 atoms): 616 to 956 s each on 8 vCPUs (AMD EPYC, Intel Xeon).", "search by a learned potential (OrbMol-v2) plus a model of solvation, 3 runs (12 to 18 atoms): 18 to 634 s each on 16 vCPUs (AMD EPYC).", "relaxation of the lowest candidates by B3LYP-D4 in C-PCM water, in PySCF, 5 runs (8 to 18 atoms): 30 to 246 s each on 4 vCPUs (AMD EPYC, Intel Xeon).", "vibrations by B3LYP-D4 in C-PCM water, in PySCF, 3 runs (8 to 12 atoms): 50 to 185 s each on 4 vCPUs (AMD EPYC).", "vibrations by B3LYP-D4 in C-PCM water, in PySCF, 2 runs (13 to 18 atoms): 96 to 214 s each on 16 vCPUs (AMD EPYC).", "search by a learned potential (OrbMol-v2) plus a model of solvation, 2 runs (8 to 9 atoms): 22 to 279 s each on 4 vCPUs (AMD EPYC).", "def2-TZVPD single points in PySCF, in four functionals in SMD water, and in ωB97M-V also in C-PCM and a vacuum, 5 runs (8 to 18 atoms): 44 to 325 s each on 4 vCPUs (AMD EPYC)."]}